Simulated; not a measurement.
{"formula": "Cu3B7O13I", "space_group": "F-43c", "property": "altermagnetism and spin splitting", "method": {"name": "r²SCAN+U (U = 3 eV on Cu)", "program": "dft", "known_error": "Its classing of a given order agreed with a second analysis for all 137 antiferromagnets in our tests, and r²SCAN overstated the largest splitting by 40% in the one metal that we set against photoemission (Yang et al., arXiv:2405.12575)."}, "notes": ["These values belong to the calculated collinear order, which may well not be the real one, and another order would have others.", "In the calculated order, spins are opposed in half of the Cu–Cu pairs at 4.25 Å and in all at 6.01 Å. The real crystal's pattern can be another.", "The remaining notes are on the crystal's structure and ground state.", "In our tests on ten oxides and oxychlorides of divalent Cu, the gap in r²SCAN with a U missed measured ones by 0.4 eV on average, and was from 1.0 too narrow to 0.4 too wide.", "With spin–orbit coupling a gap in r²SCAN+U is usually too narrow, so it needn't be nearer the real one than the gap without.", "r²SCAN+U can choose the wrong magnetic order, or give one to a crystal that really has none."], "caution": "The crystal's structure or ground state is in some doubt; see the notes after the results.", "structure": {"cell": {"a": 12.014}, "sites": [["Cu", "24c", 0, 0.25, 0.25], ["B", "24d", 0.25, 0, 0], ["B", "32e", 0.0807, 0.0807, 0.0807], ["O", "8a", 0, 0, 0], ["O", "96h", 0.0176, 0.0984, 0.1801], ["I", "8b", 0.25, 0.25, 0.25]], "relaxed_in": "r²SCAN+U (U = 3 eV on Cu)", "starting_structure": "a measured one from the Crystallography Open Database"}, "values": {"is_altermagnet": true, "largest_spin_moment_within_a_sphere_μB": 0.77, "wave_type": "g", "mean_splitting_in_the_top_1_eV_of_filled_states_eV": 0.001, "mean_splitting_in_the_bottom_1_eV_of_empty_states_eV": 0.0, "largest_splitting_in_those_filled_states_eV": 0.006, "is_clearly_below_other_sorts_of_order": null, "best_other_order_less_best_altermagnet_meV_per_magnetic_atom": 1.7}, "ground_state": {"method": "r²SCAN+U", "program": "dft", "energy_above_hull_meV_per_atom": 12, "magnetic_order": "antiferromagnetic"}, "notes_on_the_results": {"notes": ["It is an altermagnet, of g-wave type. No translation or inversion takes one spin's atoms to the other's, but a glide reflection does. So the two spins' bands are split, with a sign that changes across four surfaces through Γ. Of the orders that were searched, the best that isn't an altermagnet lies 1.7 meV per Cu higher. That compares the best order of each sort on the structure and k-points of the search's rougher runs, and so leaves out what each gains by relaxing. An order that alternates from cell to cell is no altermagnet. For each of the 3 distinct ways to double the cell, the one that is most like this order was also run, with no atom moved from this order's own relaxed structure. The lowest of those, which alternates across the (100) planes, lies 1.8 meV per Cu higher. The energy that is given for the best other order counts the lowest of the doubled cells too.", "The splittings leave out spin–orbit coupling, and are between each band and the same band of the other spin at its k-point. A mean splitting is over a mesh of 251 k-points that is skewed to keep off the planes where symmetry allows no splitting. The largest splitting found in the top 1 eV of the filled states is 0.006 eV, between −0.20 and −0.19 eV from the valence top, at a point near k = (0.7, 0.3, 0.3). Bands are paired in order of energy, which understates a splitting where they cross. Here k is in the reciprocal axes of the conventional cell.", "The remaining notes are on the crystal's structure and ground state.", "In rougher runs, whose k-points may differ, another magnetic order lies only 1.8 meV per Cu above the one that is given, and has a gap in r²SCAN+U that is about 0.4 eV narrower.", "The ground state's band edges weren't searched for again with spin–orbit coupling, so its gap with that may be too wide."]}, "run_times": {"this_property": ["r²SCAN+U single point with band energies (48 atoms, 5×5×5 k-mesh, bands at 125 k-points, spin-polarised): 3.0 min on 16 vCPUs (AMD EPYC).", "r²SCAN+U single point, 4 runs (spin-polarised): from 31 s (48 atoms, 4×4×4 k-mesh) to 2.3 min (96 atoms, 32 k-points) on 16 vCPUs (AMD EPYC), summing to 6.0 min.", "Together these used 2.4 vCPU-hours."]}}